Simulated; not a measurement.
{"formula": "GdIrIn", "space_group": "P-62m", "property": "magnetic ground state among collinear orders", "method": {"name": "r²SCAN", "program": "dft", "known_error": "On compounds whose moments are Gd's in our tests, it told rightly whether a magnet has a net moment or is an antiferromagnet in 74 of 88, and gave a net moment to 14 of the 68 antiferromagnets. Its competing phases and elements may have used one too. Put on one zero, their energies agreed within 0.13 meV per atom in nine of ten, but about one magnetic run in fifty ended in another state."}, "notes": ["The moments are spins alone, and a site's is that within a sphere whose radius is about 0.4 of its atom's shortest bond.", "A label such as Ir1 counts that element's sites, in the structure's order.", "The values with spin–orbit coupling rest on a further run, with no atom moved and the spins started along c. All the others leave it out.", "r²SCAN can choose the wrong magnetic order in a metal."], "caution": "Some of these results are doubtful; see the notes after them.", "values": {"magnetic_order": "antiferromagnetic", "kind_of_order_is_decided_in_this_method": false, "net_moment_μB_per_formula_unit": 0.0, "site_moments_μB": {"Gd": [7.08, -7.08], "Ir1": [0.07, -0.07]}, "with_spin_orbit": {"sizes_of_spin_moments_μB": {"Gd": 7.05}}, "without_it_on_the_same_k_points": {"sizes_of_spin_moments_μB": {"Gd": 7.08}}, "list_of_orders": [{"order": "the ground state's order (spins opposed in 2/3 of the Gd–Gd pairs at 3.92 Å, all at 4.02 Å, 2/3 at 5.28 Å and 2/3 at 7.47 Å)", "energy_meV_per_magnetic_atom": -3.3}, {"order": "spins opposed in 2/3 of the Gd–Gd pairs at 3.92 Å, all at 4.02 Å, 2/3 at 5.28 Å and none at 7.47 Å", "energy_meV_per_magnetic_atom": -1.6}, {"order": "parallel spins", "energy_meV_per_magnetic_atom": 0}, {"order": "spins opposed in 2/3 of the Gd–Gd pairs at 3.92 Å, all at 4.02 Å, none at 5.28 Å and 2/3 at 7.47 Å", "energy_meV_per_magnetic_atom": 0.6}]}, "structure": {"cell": {"a": 7.487, "c": 3.995}, "sites": [["Gd", "3f", 0.4082, 0, 0], ["Ir", "1a", 0, 0, 0], ["Ir", "2d", "1/3", "2/3", 0.5], ["In", "3g", 0.7461, 0, 0.5]], "relaxed_in": "r²SCAN", "starting_structure": "a calculated one from the Materials Project"}, "ground_state": {"method": "r²SCAN", "program": "dft", "energy_above_hull_meV_per_atom": 0}, "notes_on_the_results": {"notes": ["By their coarse meshes of k-points, the list's energies can be several meV off.", "The magnetic order is undecided, since the lowest states are too close to rank with confidence. One of them has a net moment of 2.4 μB per formula unit, and the values are for another. Spins are opposed in 2/3 of the Gd–Gd pairs at 3.93 Å and in all at 4.00 Å.", "This is the lowest state found from eight collinear starts. The list's distances and energies, per Gd, are from rougher runs with fewer k-points, on the structure relaxed from parallel spins. With the two compared states relaxed and with the full k-points, this state lies 4.4 meV per Gd below parallel spins. The list leaves out further states, from +0.8 up.", "By our own fit to the orders' energies, the couplings compete. So a non-collinear order, which this search leaves out, may be lower."]}}